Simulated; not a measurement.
{"formula": "InCr2Te4", "space_group": "Fd-3m", "property": "relaxed structure and formation energy", "method": {"name": "r²SCAN+rVV10", "program": "dft"}, "notes": ["A learned potential took the relaxation's first steps, and DFT finished it. No distortion of lower symmetry was looked for, except any that an order of spins or orbitals brings, so the crystal may be unstable against one.", "The values with spin–orbit coupling rest on a further run, with no atom moved and the spins started along c. All the others leave it out.", "The hull is built from a list of measured and predicted phases of these elements, in the same method. Most of those were relaxed by a learned potential and then loosely by DFT, which in a few left the potential's cell as it was.", "In our tests the cohesive energies of 22 transition metals missed by 0.4 eV per atom on average, and a compound carries its elements' errors in proportion.", "The states at the Fermi level are averaged over about 0.1 eV.", "The formation energy is relative to fcc In, antiferromagnetic bcc Cr and trigonal Te.", "Our list of phases has no other structure of this formula, so none was compared.", "r²SCAN+rVV10 can give a metal moments that are too large, or that the real one lacks, and can choose the wrong order."], "values": {"formation_energy_eV_per_atom": -0.429, "energy_above_hull_meV_per_atom": 21, "cohesive_energy_eV_per_atom": 3.31, "band_gap_eV": 0.0, "states_at_fermi_level_per_eV_per_atom": 0.31, "unenhanced_sommerfeld_coefficient_mJ_per_K2_per_mol_of_atoms": 0.73, "density_g_per_cm3": 5.99, "volume_Å3_per_atom": 28.88, "magnetic_order": "ferromagnetic", "kind_of_order_is_decided_in_this_method": true, "net_moment_μB_per_formula_unit": 6.79, "formation_energy_with_spin_orbit_eV_per_atom": -0.422, "band_gap_with_spin_orbit_eV": 0.0, "states_at_fermi_level_with_spin_orbit_per_eV_per_atom": 0.34, "dimensions_of_bonding": 3, "is_polar": false, "nearest_neighbours_Å": {"Cr–Te": 2.78, "In–Te": 2.83}, "neighbours": {"In": "4 Te at 2.83 Å [InTe₄ tetrahedron]", "Cr": "6 Te at 2.78 Å [CrTe₆ octahedron, angles 83 to 97°]", "Te": "3 Cr at 2.78 Å and 1 In at 2.83 Å"}, "lowest_mixture_of_other_formulas": [{"formula": "Cr2Te3", "space_group": "P-31c", "share_of_atoms": 0.714, "formation_energy_eV_per_atom": -0.454, "structure_is_from": "the Materials Project"}, {"formula": "InTe", "space_group": "R3m", "share_of_atoms": 0.286, "formation_energy_eV_per_atom": -0.439, "structure_is_by_analogy": true}], "energy_above_that_mixture_meV_per_atom": 21}, "structure": {"origin_choice": 2, "cell": {"a": 11.738}, "sites": [["In", "8a", 0.125, 0.125, 0.125], ["Cr", "16d", 0.5, 0.5, 0.5], ["Te", "32e", 0.2641, 0.2641, 0.2641]], "relaxed_in": "r²SCAN+rVV10", "before_relaxation": {"source": "a calculated one from the Alexandria database", "space_group": "Fd-3m", "origin_choice": 2, "cell": {"a": 11.843}, "sites": [["In", "8a", 0.125, 0.125, 0.125], ["Cr", "16d", 0.5, 0.5, 0.5], ["Te", "32e", 0.2667, 0.2667, 0.2667]]}}, "notes_on_the_results": {"notes": ["Through its 4 Te, In shares corners with 12 Cr. Through its 6 Te, Cr shares edges with 6 Cr, and corners with 6 In.", "The relaxed crystal is itself among the listed phases, one from Alexandria."], "on_the_method": {"known_error": "On compounds with a large volume per atom in our tests, it missed measured formation enthalpies by 0.06 eV per atom and volumes by 1.7% on average. Its competing phases and elements may have used any of our builds. Put on one zero, their energies agreed within 0.13 meV per atom in nine of ten, but about one magnetic run in fifty ended in another state."}}, "run_times": {"relaxation_and_ground_state": ["The learned potential PET-OMat, first guess at the structure, which DFT may not use (14 atoms): 9 s on 4 vCPUs (AMD EPYC).", "r²SCAN+rVV10 single point, 3 runs (14 atoms, spin-polarised): from 11 s (3×3×3 k-mesh) to 18 s (128 k-points, light settings) on 4 vCPUs (AMD EPYC), summing to 44 s.", "r²SCAN+rVV10 single point, 6 runs (spin-polarised): from 10 s (14 atoms, 6×6×6 k-mesh) to 37 s (28 atoms, 108 k-points) on 16 vCPUs (AMD EPYC), summing to 1.9 min.", "r²SCAN+rVV10 relaxation, 2 runs (spin-polarised): 14 s (14 atoms, 5×5×5 k-mesh, 4 steps) and 48 s (28 atoms, 49 k-points, 5 steps) on 16 vCPUs (AMD EPYC).", "r²SCAN+rVV10 single point with band energies (14 atoms, 6×6×6 k-mesh, bands at 29 k-points, spin-polarised): 17 s on 16 vCPUs (AMD EPYC).", "r²SCAN+rVV10 single point with density of states (14 atoms, 4×4×4 k-mesh, 8×8×8 k-mesh for the density of states, spin-polarised): 12 s on 16 vCPUs (AMD EPYC).", "r²SCAN+rVV10+SOC single point with density of states (14 atoms, 4×4×4 k-mesh, 8×8×8 k-mesh for the density of states): 56 s on 16 vCPUs (AMD EPYC).", "Together these used 73 vCPU-minutes."]}}